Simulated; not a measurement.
{"formula": "YbIn3", "space_group": "Pm-3m", "property": "the elastic constants, and the bulk, shear and Young's moduli, in a hybrid", "method": {"name": "small strains in a hybrid, starting from the crystal as relaxed in PBE0", "program": "dft", "run_in": "PBE0", "as_run": ["The DFT code strained the relaxed crystal in PBE0. Its stresses are corrected for a coarse k-mesh by runs of r²SCAN. r²SCAN has next to no gap there, so a second coarse mesh checks that correction. With unscreened exchange a metal's shear constants may be further off."], "in_general": "The crystal is strained slightly along each independent direction, in the hybrid that relaxed it and its own magnetic order. Each cell's atoms are relaxed on a coarse k-mesh, and r²SCAN's change of stress on a fine one corrects for that, except in a magnetic or correlated insulator, or where a strain nearly closes r²SCAN's gap. The moduli are Hill's means at 0 K. The DFT code relaxes the crystal and each strained cell's atoms, and gives the stresses. Our own scripts combine them and fit the constants."}, "caution": "Some of these results are doubtful; see the notes after them.", "values": {"bulk_modulus_in_GPa": 39, "shear_modulus_in_GPa": 30, "Young's_modulus_in_GPa": 71}, "structure": {"cell": {"a": 4.67}, "sites": [["Yb", "1a", 0, 0, 0], ["In", "3c", 0, 0.5, 0.5]], "relaxed_in": "PBE0", "starting_structure": "a measured one from the Crystallography Open Database"}, "notes_on_the_results": {"notes": ["The DFT code strained the relaxed crystal in PBE0. Its stresses are corrected for a coarse k-mesh by runs of r²SCAN. r²SCAN has next to no gap there, so a second coarse mesh checks that correction. With unscreened exchange a metal's shear constants may be further off.", "Elastic constants in GPa (atoms relaxed under strains of about 2%): C₁₁ = 73.0, C₁₂ = 22.5, C₄₄ = 33.2.", "A polycrystal, by Hill's mean: bulk modulus 39.3 GPa, shear modulus 29.7 GPa, Young's modulus 71.3 GPa, Poisson's ratio 0.20.", "With 500 k-points on the coarse mesh in place of 256, the bulk and shear moduli are 40.2 and 30.8 GPa, and single strains' stiffnesses move by up to 5%.", "Held at PBE0's lattice and not its own, and with its atoms relaxed, r²SCAN gives a bulk modulus of 41.5 GPa and a shear modulus of 27.8 GPa."], "on_the_method": {"caveats": ["With 500 k-points on the coarse mesh in place of 256, the bulk and shear moduli are 40.2 and 30.8 GPa, and single strains' stiffnesses move by up to 5%."]}}, "run_times": {"this_calculation": ["r²SCAN relaxation in a fixed cell for the elastic constants, 3 runs (4 atoms, 16×16×16 k-mesh, 1 step): 14 to 45 s each on 16 vCPUs, summing to 80 s.", "PBE0 relaxation in a fixed cell for the elastic constants, 2 runs (4 atoms, 256 k-points, 1 step): 38 s each on 16 vCPUs (AMD EPYC).", "r²SCAN single point for the elastic constants, 4 runs (4 atoms): from 6 s (256 k-points) to 9 s (500 k-points) on 4 vCPUs (AMD EPYC), summing to 30 s.", "r²SCAN single point for the elastic constants, 2 runs (4 atoms, 16×16×16 k-mesh): 31 to 32 s each on 16 vCPUs (Intel Xeon).", "PBE0 single point for the elastic constants, 2 runs (4 atoms, 500 k-points): 62 to 81 s each on 16 vCPUs.", "Together these used 99 vCPU-minutes."]}}